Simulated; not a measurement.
{"formula": "K3NdAs2S8", "space_group": "C2/c", "property": "electric field gradients and quadrupole couplings", "method": {"name": "r²SCAN+rVV10", "program": "our DFT code", "known_error": "In our tests on 74 crystals, 83 quadrupole couplings of various elements lay typically 10% from the measured ones, and within 25% four times in five, though small ones can be far off."}, "notes": ["The gradients are for atoms at rest. Vzz is the tensor's principal value of largest size. A coupling is the size of eQVzz/h, for the isotope's tabulated quadrupole moment Q (Stone, IAEA, INDC(NDS)-0833, 2021). A site's number counts its element's sites in the structure's order.", "Any hyperfine field from the 4f moments of Nd is left out.", "The remaining notes are on the crystal's structure and ground state.", "Nd is calculated as trivalent, with its 4f electrons held in the core, so their moment and levels are left out. Its PAW file is pslibrary's, regenerated with an added f projector that was set by agreement with VASP.", "The gap in r²SCAN+rVV10 is typically 20 to 30% too narrow, by our tests."], "structure": {"cell": {"a": 10.399, "b": 18.656, "c": 8.76, "beta": 116.27}, "sites": [["K", "4a", 0, 0, 0], ["K", "4e", 0, 0.2364, 0.25], ["K", "4e", 0, 0.4965, 0.25], ["Nd", "4e", 0, 0.7433, 0.25], ["As", "8f", 0.2189, 0.379, 0.1067], ["S", "8f", 0.0109, 0.3587, 0.5123], ["S", "8f", 0.1854, 0.1749, 0.6475], ["S", "8f", 0.2006, 0.1701, 0.0607], ["S", "8f", 0.2451, 0.0084, 0.8708]], "relaxed_in": "r²SCAN+rVV10", "starting_structure": "a measured one from the Crystallography Open Database"}, "values": {"sites": {"K1": {"Vzz_1e21_V_per_m2": 2.67, "asymmetry": 0.51, "isotope": "39K", "quadrupole_coupling_size_MHz": 3.9, "highest_NQR_line_MHz": 2.03}, "K2": {"Vzz_1e21_V_per_m2": -0.41, "asymmetry": 0.29, "isotope": "39K", "quadrupole_coupling_size_MHz": 0.604, "highest_NQR_line_MHz": 0.306}, "K3": {"Vzz_1e21_V_per_m2": 1.71, "asymmetry": 0.28, "isotope": "39K", "quadrupole_coupling_size_MHz": 2.49, "highest_NQR_line_MHz": 1.26}, "Nd": {"Vzz_1e21_V_per_m2": null}, "As": {"Vzz_1e21_V_per_m2": -4.31, "asymmetry": 0.21, "Vzz_axis": "towards a neighbouring S", "isotope": "75As", "quadrupole_coupling_size_MHz": 32.4, "highest_NQR_line_MHz": 16.3}, "S1": {"Vzz_1e21_V_per_m2": 20.3, "asymmetry": 0.09, "isotope": "33S", "quadrupole_coupling_size_MHz": 34.0, "highest_NQR_line_MHz": 17.0}, "S2": {"Vzz_1e21_V_per_m2": 20.2, "asymmetry": 0.17, "isotope": "33S", "quadrupole_coupling_size_MHz": 34.0, "highest_NQR_line_MHz": 17.1}, "S3": {"Vzz_1e21_V_per_m2": 19.6, "asymmetry": 0.22, "isotope": "33S", "quadrupole_coupling_size_MHz": 32.8, "highest_NQR_line_MHz": 16.5}, "S4": {"Vzz_1e21_V_per_m2": 23.1, "asymmetry": 0.04, "isotope": "33S", "quadrupole_coupling_size_MHz": 38.8, "highest_NQR_line_MHz": 19.4}}}, "ground_state": {"method": "r²SCAN+rVV10", "program": "our DFT code", "energy_above_hull_meV_per_atom": 0, "magnetic_order_without_4f_moments": "none"}, "notes_on_the_results": {"notes": ["In 10²¹ V/m², Vzz comes out as −8.42 (asymmetry 0.21) at Nd. That isn't given as a value, since the 4f electrons are frozen as a round shell, which leaves out their own gradient.", "By Löwdin's projections, As's p orbital along the axis of Vzz holds 0.93 electrons, and the two across it 0.91 each on average. These counts move charge from anions to cations, so they compare only between sites with like neighbours, and to about 0.03 electron. In our tests an imbalance of under 0.2 electron followed the gradient poorly."]}, "run_times": {"this_property": ["Our DFT code, r²SCAN+rVV10 single point with electric field gradients (28 atoms, 48 k-points): 30 s on 16 vCPUs (AMD EPYC).", "Our DFT code, r²SCAN+rVV10 single point (28 atoms, 48 k-points): 45 s on 16 vCPUs (AMD EPYC).", "Together these used 20 vCPU-minutes."]}}